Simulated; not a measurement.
{"formula": "Rb2SrMnBr6", "space_group": "Fm-3m", "property": "refractive index and optical absorption", "method": {"name": "r²SCAN+U+rVV10 by independent particles, moved to HSE06's gap, without excitons, local fields, phonons or spin–orbit coupling", "program": "dft", "known_error": "We have no test on magnets, and in our tests on 54 other crystals with direct gaps over 1.2 eV, it missed the refractive index measured below the gap by 3% on average."}, "notes": ["In a magnet one shift for all transitions is crude, and those within an ion's own shell, which colour many such crystals, are missing.", "The onsets share the error of HSE06's gap. We have no test on such salts of divalent manganese, and in our tests on ten ionic halides without moments, to which it gave 4 to 6 eV, HSE06 was 1.1 to 2.6 eV narrower than the measured band gap.", "The remaining notes are on the crystal's structure and ground state.", "In our tests on five chlorides and bromides, the gap in r²SCAN with a U was up to 1.5 eV too narrow.", "r²SCAN+U+rVV10 can choose the wrong magnetic order, or give one to a crystal that really has none."], "caution": "Some of these results are doubtful; see the notes after them.", "structure": {"cell": {"a": 11.193}, "sites": [["Rb", "8c", 0.25, 0.25, 0.25], ["Sr", "4a", 0, 0, 0], ["Mn", "4b", 0.5, 0.5, 0.5], ["Br", "24e", 0.2627, 0, 0]], "relaxed_in": "r²SCAN+U+rVV10 (U = 1.7 eV on Mn)", "starting_structure": "a calculated one from the Alexandria database"}, "values": {"refractive_index_at_long_wavelengths": 1.74, "electronic_permittivity": 3.04, "refractive_index_at_589_nm": 1.78, "abbe_number": 32, "onset_of_direct_absorption_at_1_per_μm_eV": 5.07, "onset_above_band_gap_eV": 0.15, "onset_of_direct_absorption_at_10_per_μm_eV": 5.66, "direct_absorption_at_589_nm_per_μm": 0, "efficiency_of_an_ideal_solar_cell_0.5_μm_thick_by_direct_absorption_percent": 0.0}, "ground_state": {"method": "r²SCAN+U+rVV10", "program": "dft", "energy_above_hull_meV_per_atom": 59, "magnetic_order": "antiferromagnetic"}, "notes_on_the_results": {"notes": ["Every transition is moved up by 0.56 eV, which makes the least direct gap 4.94 eV, as in HSE06. That is also its band gap, to within 0.02 eV.", "The transition across r²SCAN+U+rVV10's least direct gap is forbidden or nearly so: its Kane energy 2|p|²/m is under 0.01 eV. The first transition at that point whose mean Kane energy is 1 eV or more lies 0.60 eV higher.", "Some polarisation reaches 1 per μm at 5.06 eV, and each has done so by 5.21 eV. But they don't all reach it at once until 5.50 eV.", "Up to 12 eV, the mean ε₂, smoothed by 0.1 eV, has peaks of 2.3 at 6.0 eV, 5.2 at 7.9 eV, 5.5 at 8.5 eV and 3.3 at 9.6 eV.", "The order of its spins splits polarisations that the given structure makes alike, so the spread of the onsets is unsure, and the birefringence may owe something to that order.", "The remaining notes are on the crystal's structure and ground state.", "The spins lie 7.9 Å or more apart and hardly couple, so they would be paramagnetic at all but the lowest temperatures."]}, "run_times": {"this_property": ["HSE06 single point with band energies (20 atoms, 16 k-points, bands at 2 k-points, spin-polarised): 56 s on 16 vCPUs (Intel Xeon).", "r²SCAN+U+rVV10 single point with independent-particle optics (20 atoms, 64 k-points, 224 bands, k·p interpolation between the k-points, spin-polarised): 90 s on 16 vCPUs (Intel Xeon).", "r²SCAN+U+rVV10 single point with independent-particle optics (20 atoms, 64 k-points, 1 k-point for the optics, 76 empty bands, spin-polarised): 38 s on 16 vCPUs (Intel Xeon).", "Together these used 49 vCPU-minutes."]}}